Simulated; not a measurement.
{"material": "amorphous SiO₂/largely crystalline HfO₂ with an oxide layer of 75% Tc and 25% Ba", "family": "dipole layers between amorphous silica and largely crystalline hafnia", "design": {"dopant": "Tc", "codopant": "Ba", "share": 25}, "added_cations_1e14_per_cm2": {"Ba": 1.81, "Tc": 5.44}, "method": "Learned potentials made this structure. NEP89 quenched the two films, and PET-MAD relaxed them, and then, with every mass set to 25 u, melted the middle of the stack at 5000 K, held it at 3200 K for 4.5 ps, cooled it to 1400 K in 9 ps and then to 100 K, and relaxed it. r²SCAN at 500 eV (PAW, Γ point, dipole correction) then relaxed it for up to 12 steps, towards 0.12 eV/Å. Atoms tagged 0 stayed where the potentials put them, and those tagged 2 moved as one body. The undoped stacks' and crystalline oxides' values were calculated beforehand in the DFT code, with the same PAW files. A threshold shift is the vacuum step of a blank, which is the same stack with a layer of HfO₂, less this stack's. In trials with Tc alone, no chain of bonds joined the silica to the hafnia in 8 of 11 cells. The shift of such a cell is that of two separate faces with the oxide between them, and not of a bonded gate stack.", "check_against_measurements": "This method missed its check: for six elements, differences between mean shifts were 0.32 V off, where 0.25 was allowed and predicting no change gives 0.44. That supports a large change's direction, and not its size. The other quantities are unchecked. No measured shift was compared for Ba. No measured shift was compared for Tc.", "limits": "There is no silicon channel, gate metal or fixed charge, and the layer was put at the interface by hand. The potentials have no explicit long-range electrostatics. PET-MAD's energies favour large dipoles more than r²SCAN's do, so it probably exaggerates differences between layers. The slab's free faces can set its gap. The melt's height is fixed by an assumed volume for each oxide, which the added thickness mostly repeats.", "note": "This is one small glass. Its step scatters from glass to glass by 0.6 to 1.2 V, depending on the layer, so only the mean of many is a prediction. A state's shares are as the DFT code divides it among the atoms, and another division would give other shares.", "zero_of_the_shifts": "The blank only adds HfO₂ to HfO₂, which should shift nothing, yet its vacuum step lies 0.26 ± 0.05 V from that of the stack with no layer, for an unknown cause. So the zero of these shifts is unsure by about that much, and those from the blank were mostly more negative than the measured ones.", "r2SCAN": {"vacuum_step_hafnia_less_silica_eV": -0.885, "slab_gap_eV": 1.974, "highest_filled_state_shares": {"Si": 0.0, "O": 0.95, "Hf": 0.05, "Ba": 0.0, "Tc": 0.0}, "lowest_empty_state_shares": {"Si": 0.01, "O": 0.5, "Hf": 0.0, "Ba": 0.0, "Tc": 0.49}, "threshold_shift_V": -1.047, "largest_force_left_eV_per_angstrom": 0.84, "dopants": {"Ba": {"effective_coordination_number": 6.97, "oxygen_bond_angstrom": 2.768, "share_of_its_oxygens_on_Si": 0.0, "share_of_its_oxygens_on_Hf": 0.47}, "Tc": {"effective_coordination_number": 3.91, "oxygen_bond_angstrom": 1.718, "share_of_its_oxygens_on_Si": 0.08, "share_of_its_oxygens_on_Hf": 0.2}}, "Si_O_Si_bridges": 47, "oxygens_on_one_Si": 2, "O_O_bonds": 0}, "structure_from_the_learned_potentials": {"cell_angstrom": [10.5, 10.5, 32.0], "elements": "Si O O O O Si Si O O O Si O Si O O Si Si O Si Si O O O O O O O Si O O Si O O O O O O O Si O Si Si O O Si O Si O O O O Si O O O O Si O O O Si O O Si O O Si O O Si Si Si O Hf Hf O O O O O O O O Hf O Hf O O O O O Hf O Hf O Hf O O O O O Hf Hf O O Hf Hf O O O O O Hf Hf O O O O Hf Hf O O O O Hf Hf O O O O Hf Hf O O Hf Hf O Hf Hf O O O Hf O O Ba Tc Tc O O Tc O Ba Tc O Tc O O O O O O O O O O O O O O O O O O Tc", "tags": "0000010110110111001010101011001011000011011001010110110111100001101001002212221211111122212121211221211122121112221111221221121112222221122122111111111111111111111111111111111", "positions_angstrom": [[2.89, 8.423, 5.908], [7.888, 6.806, 6.256], [8.286, 2.009, 7.234], [9.665, 8.575, 5.76], [4.387, 8.602, 5.332], [8.837, 4.787, 12.376], [6.776, 9.222, 8.789], [4.074, 3.106, 10.042], [1.754, 6.86, 12.189], [8.072, 8.752, 7.925], [9.131, 10.486, 13.179], [10.46, 4.806, 12.534], [1.938, 3.24, 6.975], [7.746, 10.479, 9.494], [8.364, 6.23, 13.009], [9.139, 6.065, 9.963], [1.843, 8.073, 8.449], [3.144, 2.26, 6.495], [8.145, 7.648, 12.226], [1.388, 6.0, 6.45], [6.338, 2.261, 10.797], [4.971, 0.527, 5.743], [0.062, 0.714, 12.876], [1.742, 9.541, 5.551], [8.46, 4.866, 10.794], [8.966, 5.626, 8.444], [0.211, 6.129, 10.292], [2.451, 8.188, 11.547], [0.643, 9.047, 7.908], [0.4, 2.81, 6.671], [9.217, 0.681, 9.794], [2.182, 4.626, 6.212], [5.93, 8.614, 10.01], [10.369, 6.225, 20.947], [7.006, 9.18, 5.498], [5.868, 2.868, 6.187], [1.496, 6.551, 7.981], [10.315, 5.756, 6.152], [0.991, 0.423, 11.534], [8.478, 7.428, 10.619], [8.16, 8.385, 6.331], [7.699, 2.195, 11.702], [8.042, 3.419, 12.751], [10.125, 0.452, 6.28], [8.85, 5.644, 6.821], [1.788, 1.709, 10.821], [0.329, 9.528, 6.37], [2.197, 8.186, 9.966], [4.987, 1.571, 8.246], [8.906, 2.037, 10.636], [1.973, 9.687, 11.978], [9.874, 1.693, 7.252], [10.291, 10.26, 10.611], [7.852, 0.803, 12.584], [2.157, 7.042, 5.472], [6.591, 8.037, 12.438], [5.443, 8.732, 11.556], [2.058, 4.384, 11.035], [9.034, 8.891, 12.808], [5.635, 9.435, 7.662], [4.702, 1.822, 6.654], [6.578, 3.609, 8.548], [3.113, 8.473, 7.525], [1.044, 5.525, 11.548], [8.937, 0.019, 14.817], [1.97, 3.516, 8.56], [2.44, 3.111, 10.105], [10.328, 1.296, 8.737], [8.047, 4.34, 6.357], [5.513, 2.643, 9.427], [7.188, 3.207, 7.079], [5.518, 9.542, 6.049], [3.506, 2.047, 24.84], [0.005, 0.576, 26.233], [7.012, 4.782, 22.541], [7.001, 2.046, 24.844], [5.25, 4.534, 26.61], [5.256, 6.975, 26.661], [5.633, 10.153, 18.706], [5.257, 9.783, 26.606], [1.771, 0.738, 22.818], [2.267, 3.01, 16.683], [1.704, 5.909, 22.7], [1.759, 2.211, 21.347], [7.397, 4.352, 18.286], [10.479, 4.807, 22.532], [0.002, 4.574, 24.653], [0.0, 7.298, 24.847], [0.011, 9.825, 24.649], [1.866, 8.712, 22.756], [1.758, 9.78, 26.604], [7.003, 10.121, 22.5], [3.503, 4.575, 24.654], [3.478, 4.879, 22.519], [0.003, 2.049, 24.847], [5.362, 7.354, 21.421], [9.086, 2.25, 19.119], [3.504, 7.295, 24.85], [8.751, 4.534, 26.608], [3.462, 0.48, 14.198], [7.008, 7.294, 24.841], [5.277, 2.219, 21.231], [8.698, 7.39, 21.458], [3.546, 6.437, 21.047], [1.758, 1.722, 26.656], [3.506, 0.576, 26.231], [1.561, 7.366, 21.186], [8.75, 6.978, 26.668], [8.766, 8.677, 23.025], [5.23, 10.28, 12.026], [8.757, 3.408, 22.989], [3.51, 9.82, 24.649], [7.004, 5.828, 26.237], [8.752, 3.164, 25.135], [4.044, 9.055, 20.722], [2.794, 3.456, 13.908], [3.476, 1.06, 20.965], [5.256, 0.726, 22.749], [7.003, 0.578, 26.235], [8.753, 8.414, 25.132], [10.339, 8.735, 20.989], [1.751, 4.53, 26.609], [8.758, 9.787, 26.6], [5.195, 8.665, 22.976], [0.01, 10.1, 22.518], [1.753, 8.411, 25.132], [3.136, 9.802, 17.848], [5.23, 3.42, 22.93], [0.056, 4.324, 17.857], [5.251, 1.727, 26.663], [5.253, 3.166, 25.135], [5.257, 8.412, 25.134], [1.747, 6.973, 26.662], [7.004, 9.824, 24.652], [10.499, 5.826, 26.238], [8.735, 2.171, 21.302], [1.757, 3.423, 23.008], [1.754, 3.164, 25.133], [3.501, 5.826, 26.24], [7.038, 8.685, 21.074], [8.752, 1.727, 26.662], [7.005, 4.572, 24.653], [3.522, 10.18, 22.528], [8.764, 0.7, 22.757], [7.0, 1.002, 20.977], [0.558, 9.79, 18.655], [1.823, 3.87, 15.233], [0.009, 2.659, 18.199], [0.012, 3.454, 21.065], [5.508, 2.177, 13.616], [8.706, 9.232, 16.083], [7.603, 8.047, 15.671], [2.721, 5.456, 18.226], [5.064, 0.563, 13.712], [3.405, 3.6, 20.977], [4.302, 9.169, 18.918], [2.036, 5.543, 15.658], [5.33, 2.583, 19.125], [5.283, 5.935, 22.838], [6.584, 2.337, 16.599], [4.036, 8.001, 11.807], [10.224, 8.504, 16.334], [7.056, 3.456, 21.065], [6.005, 10.259, 14.861], [8.334, 9.914, 17.589], [10.36, 1.642, 16.857], [0.203, 3.522, 14.889], [8.734, 5.949, 22.867], [7.02, 6.214, 20.992], [0.05, 0.925, 20.974], [4.914, 4.531, 17.11], [4.837, 7.574, 18.57], [1.413, 2.132, 19.111], [1.948, 7.783, 19.314], [6.077, 3.442, 17.768]]}, "structure_after_r2SCAN": {"cell_angstrom": [10.5, 10.5, 32.0], "elements": "Si O O O O Si Si O O O Si O Si O O Si Si O Si Si O O O O O O O Si O O Si O O O O O O O Si O Si Si O O Si O Si O O O O Si O O O O Si O O O Si O O Si O O Si O O Si Si Si O Hf Hf O O O O O O O O Hf O Hf O O O O O Hf O Hf O Hf O O O O O Hf Hf O O Hf Hf O O O O O Hf Hf O O O O Hf Hf O O O O Hf Hf O O O O Hf Hf O O Hf Hf O Hf Hf O O O Hf O O Ba Tc Tc O O Tc O Ba Tc O Tc O O O O O O O O O O O O O O O O O O Tc", "tags": "0000010110110111001010101011001011000011011001010110110111100001101001002212221211111122212121211221211122121112221111221221121112222221122122111111111111111111111111111111111", "positions_angstrom": [[2.89, 8.423, 5.908], [7.888, 6.806, 6.256], [8.286, 2.009, 7.234], [9.665, 8.575, 5.76], [4.387, 8.602, 5.332], [8.819, 4.776, 12.388], [6.776, 9.222, 8.789], [4.075, 3.098, 10.037], [1.742, 6.829, 12.2], [8.072, 8.752, 7.925], [9.13, 10.478, 13.194], [10.441, 4.76, 12.561], [1.938, 3.24, 6.975], [7.737, 10.482, 9.492], [8.363, 6.228, 13.002], [9.151, 6.041, 9.971], [1.843, 8.073, 8.449], [3.144, 2.26, 6.495], [8.149, 7.642, 12.219], [1.388, 6.0, 6.45], [6.34, 2.246, 10.795], [4.971, 0.527, 5.743], [0.055, 0.704, 12.858], [1.742, 9.541, 5.551], [8.455, 4.851, 10.801], [8.966, 5.626, 8.444], [0.22, 6.061, 10.313], [2.438, 8.152, 11.55], [0.643, 9.047, 7.908], [0.4, 2.81, 6.671], [9.215, 0.674, 9.792], [2.182, 4.626, 6.212], [5.929, 8.594, 9.995], [10.596, 5.648, 21.505], [7.006, 9.18, 5.498], [5.868, 2.868, 6.187], [1.496, 6.551, 7.981], [10.315, 5.756, 6.152], [0.983, 0.393, 11.524], [8.5, 7.413, 10.618], [8.16, 8.385, 6.331], [7.696, 2.179, 11.711], [8.022, 3.408, 12.754], [10.125, 0.452, 6.28], [8.85, 5.644, 6.821], [1.797, 1.673, 10.807], [0.329, 9.528, 6.37], [2.184, 8.161, 9.968], [4.987, 1.571, 8.246], [8.907, 2.02, 10.647], [1.954, 9.652, 11.977], [9.874, 1.693, 7.252], [10.287, 10.239, 10.592], [7.844, 0.792, 12.603], [2.157, 7.042, 5.472], [6.594, 8.037, 12.417], [5.434, 8.705, 11.537], [2.054, 4.332, 11.066], [9.031, 8.889, 12.805], [5.635, 9.435, 7.662], [4.702, 1.822, 6.654], [6.578, 3.609, 8.548], [3.113, 8.473, 7.525], [1.041, 5.472, 11.589], [8.992, 0.009, 14.844], [1.97, 3.516, 8.56], [2.438, 3.089, 10.103], [10.328, 1.296, 8.737], [8.047, 4.34, 6.357], [5.518, 2.638, 9.427], [7.188, 3.207, 7.079], [5.518, 9.542, 6.049], [3.637, 1.421, 25.366], [0.136, -0.049, 26.759], [7.128, 4.164, 23.05], [7.132, 1.421, 25.371], [5.381, 3.908, 27.136], [5.387, 6.35, 27.187], [5.153, 9.378, 19.596], [5.388, 9.158, 27.132], [1.891, 0.104, 23.31], [2.072, 3.234, 16.892], [1.874, 5.305, 23.27], [1.888, 1.575, 21.839], [7.613, 3.365, 18.428], [10.632, 4.193, 23.055], [0.133, 3.949, 25.179], [0.131, 6.672, 25.374], [0.142, 9.2, 25.175], [1.924, 8.074, 23.396], [1.889, 9.155, 27.13], [7.14, 9.491, 23.031], [3.634, 3.95, 25.181], [3.62, 4.212, 23.029], [0.134, 1.424, 25.373], [5.46, 6.77, 21.964], [9.191, 1.546, 19.674], [3.635, 6.67, 25.376], [8.882, 3.908, 27.135], [3.414, 0.484, 14.134], [7.139, 6.668, 25.368], [5.418, 1.552, 21.726], [8.84, 6.764, 21.997], [3.647, 5.721, 21.504], [1.889, 1.097, 27.183], [3.637, -0.049, 26.758], [1.774, 6.798, 21.83], [8.88, 6.353, 27.194], [8.894, 8.051, 23.551], [5.2, 10.264, 11.989], [8.892, 2.798, 23.508], [3.641, 9.195, 25.176], [7.135, 5.202, 26.763], [8.883, 2.538, 25.661], [3.919, 8.248, 21.399], [2.38, 4.446, 14.358], [3.593, 0.423, 21.479], [5.384, 0.093, 23.243], [7.134, -0.047, 26.762], [8.884, 7.788, 25.659], [10.468, 8.127, 21.525], [1.882, 3.905, 27.135], [8.888, 9.161, 27.127], [5.358, 8.049, 23.52], [0.134, 9.488, 23.056], [1.884, 7.786, 25.659], [2.82, 9.377, 18.331], [5.348, 2.793, 23.426], [0.019, 4.001, 18.774], [5.382, 1.102, 27.189], [5.384, 2.541, 25.661], [5.388, 7.786, 25.66], [1.878, 6.347, 27.189], [7.135, 9.198, 25.178], [10.63, 5.201, 26.764], [8.86, 1.553, 21.845], [1.894, 2.793, 23.505], [1.885, 2.539, 25.659], [3.632, 5.2, 26.766], [7.172, 8.061, 21.607], [8.882, 1.101, 27.188], [7.136, 3.946, 25.18], [3.662, 9.541, 23.03], [8.908, 0.083, 23.293], [7.158, 0.371, 21.509], [0.315, 9.285, 19.178], [1.518, 4.488, 15.812], [0.009, 2.297, 18.792], [0.138, 2.851, 21.571], [5.503, 2.153, 13.615], [8.795, 9.241, 16.144], [7.805, 8.005, 15.617], [2.864, 4.73, 18.972], [5.024, 0.544, 13.675], [3.526, 2.957, 21.458], [3.773, 8.409, 19.384], [1.847, 5.924, 16.737], [5.478, 1.879, 19.604], [5.384, 5.323, 23.345], [6.218, 1.57, 16.89], [4.029, 7.972, 11.789], [10.322, 8.592, 16.514], [7.183, 2.838, 21.573], [5.937, 10.167, 14.782], [8.231, 9.862, 17.609], [10.36, 1.594, 17.269], [-0.143, 4.332, 15.524], [8.876, 5.319, 23.366], [7.133, 5.606, 21.524], [0.184, 0.306, 21.469], [5.002, 3.938, 17.749], [4.418, 7.008, 18.646], [1.5, 1.697, 19.511], [2.104, 7.486, 19.918], [6.099, 2.672, 18.155]]}, "run_times": ["melt and quench of 2 cells with the learned potential PET-MAD, 64 runs (175 atoms): 2,248 to 10,662 s each on 4 vCPUs (AMD EPYC, Intel Xeon).", "r²SCAN relaxation, 127 runs (175 atoms): 218 to 2,602 s each on 16 vCPUs (AMD EPYC, Intel Xeon).", "HSE06 single point, 2 runs (175 atoms): 895 to 1,028 s each on 16 vCPUs (AMD EPYC)."]}